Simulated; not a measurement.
{"material": "amorphous SiO₂/largely crystalline HfO₂ with an oxide layer of 75% Ta and 25% Sn", "family": "dipole layers between amorphous silica and largely crystalline hafnia", "design": {"dopant": "Ta", "codopant": "Sn", "share": 25}, "added_cations_1e14_per_cm2": {"Sn": 1.81, "Ta": 5.44}, "method": "Learned potentials made this structure. NEP89 quenched the two films, and PET-MAD relaxed them, and then, with every mass set to 25 u, melted the middle of the stack at 5000 K, held it at 3200 K for 4.5 ps, cooled it to 1400 K in 9 ps and then to 100 K, and relaxed it. r²SCAN at 500 eV (PAW, Γ point, dipole correction) then relaxed it for up to 12 steps, towards 0.12 eV/Å. Atoms tagged 0 stayed where the potentials put them, and those tagged 2 moved as one body. The undoped stacks' and crystalline oxides' values were calculated beforehand in the DFT code, with the same PAW files. A threshold shift is the vacuum step of a blank, which is the same stack with a layer of HfO₂, less this stack's.", "check_against_measurements": "This method missed its check: for six elements, differences between mean shifts were 0.32 V off, where 0.25 was allowed and predicting no change gives 0.44. That supports a large change's direction, and not its size. The other quantities are unchecked. No measured shift was compared for Sn.", "limits": "There is no silicon channel, gate metal or fixed charge, and the layer was put at the interface by hand. The potentials have no explicit long-range electrostatics. PET-MAD's energies favour large dipoles more than r²SCAN's do, so it probably exaggerates differences between layers. The slab's free faces can set its gap. The melt's height is fixed by an assumed volume for each oxide, which the added thickness mostly repeats.", "note": "This is one small glass. Its step scatters from glass to glass by 0.6 to 1.2 V, depending on the layer, so only the mean of many is a prediction. A state's shares are as the DFT code divides it among the atoms, and another division would give other shares.", "zero_of_the_shifts": "The blank only adds HfO₂ to HfO₂, which should shift nothing, yet its vacuum step lies 0.26 ± 0.05 V from that of the stack with no layer, for an unknown cause. So the zero of these shifts is unsure by about that much, and those from the blank were mostly more negative than the measured ones. This layer's mean shift is negative from the blank and positive from the stack with no layer, so the calculation doesn't show which way it moves a threshold.", "threshold_shift_of_all_cells_V": {"mean": -0.155, "standard_error": 0.073, "cells": 118, "mean_from_the_stack_with_no_layer": 0.145}, "r2SCAN": {"vacuum_step_hafnia_less_silica_eV": -1.313, "slab_gap_eV": 4.109, "highest_filled_state_shares": {"O": 0.95, "Si": 0.0, "Hf": 0.04, "Ta": 0.0, "Sn": 0.0}, "lowest_empty_state_shares": {"O": 0.42, "Si": 0.01, "Hf": 0.05, "Ta": 0.38, "Sn": 0.14}, "threshold_shift_V": 0.259, "largest_force_left_eV_per_angstrom": 0.094, "dopants": {"Sn": {"effective_coordination_number": 4.71, "oxygen_bond_angstrom": 1.998, "share_of_its_oxygens_on_Si": 0.3, "share_of_its_oxygens_on_Hf": 0.2}, "Ta": {"effective_coordination_number": 4.94, "oxygen_bond_angstrom": 1.936, "share_of_its_oxygens_on_Si": 0.29, "share_of_its_oxygens_on_Hf": 0.33}}, "Si_O_Si_bridges": 43, "oxygens_on_one_Si": 10, "O_O_bonds": 0}, "structure_from_the_learned_potentials": {"cell_angstrom": [10.5, 10.5, 30.0], "elements": "O Si O O O Si Si Si Si O O Si O O Si O O Si O O O Si O O O O O Si Si Si O O O O O Si O Si O Si O O O Si Si O O O Si Si O O Si O Si O O O O O O Si O O Si O O O O O O Si Hf O O Hf O Hf O Hf O O Hf O Hf O O O O O Hf Hf Hf O O Hf O O O Hf O Hf O Hf O O O O Hf Hf Hf Hf O Hf O O O Hf O O O O O Hf O Hf O O O O Hf O O O O Hf O O O O O Hf O O O O O O Ta O O O O O Sn Ta O O Sn O O O Ta Ta O O Ta O O O Ta", "tags": "000101101000011110101101111000110100010111000001100111101000011001010111222211211122221111112221221122221111221112222112212122111112211121222211111111111111111111111111111", "positions_angstrom": [[9.705, 2.914, 5.464], [5.353, 4.503, 6.875], [2.316, 9.972, 5.989], [5.839, 4.11, 10.891], [0.91, 6.389, 7.804], [2.969, 4.554, 15.08], [4.124, 1.92, 13.603], [0.956, 6.766, 6.205], [10.496, 7.176, 11.071], [6.154, 0.969, 8.07], [7.594, 1.298, 5.902], [10.492, 2.656, 8.614], [0.578, 3.699, 7.519], [7.414, 8.664, 10.657], [5.696, 2.51, 11.019], [1.292, 7.369, 10.074], [2.292, 10.264, 10.47], [9.18, 1.547, 6.24], [5.303, 10.01, 10.304], [6.654, 5.392, 6.495], [8.896, 3.217, 12.399], [2.28, 10.286, 12.115], [1.204, 1.643, 8.992], [0.774, 0.112, 12.598], [1.337, 4.66, 14.81], [5.28, 2.325, 12.55], [7.194, 1.991, 10.663], [7.882, 5.614, 7.501], [3.874, 9.891, 6.525], [2.011, 6.292, 8.99], [10.061, 8.451, 11.986], [6.419, 6.397, 10.071], [5.508, 2.968, 6.358], [0.695, 7.321, 15.463], [10.183, 0.298, 5.891], [0.75, 9.684, 6.454], [4.953, 0.424, 5.822], [7.731, 7.311, 9.794], [9.308, 1.839, 7.839], [1.923, 5.103, 11.495], [10.218, 10.25, 10.158], [1.666, 3.649, 12.143], [0.666, 5.363, 5.382], [6.073, 1.426, 6.504], [3.725, 6.947, 6.688], [9.153, 5.271, 6.656], [5.13, 4.514, 8.496], [2.107, 4.937, 9.864], [8.712, 2.156, 11.218], [10.303, 4.247, 6.197], [4.221, 5.457, 6.23], [9.739, 2.795, 10.072], [1.092, 0.081, 9.395], [6.403, 10.066, 12.928], [6.284, 4.87, 9.572], [3.804, 10.355, 8.089], [8.868, 0.674, 11.976], [2.442, 7.147, 5.752], [4.506, 8.368, 6.45], [0.769, 9.697, 8.087], [0.193, 8.203, 5.988], [6.115, 9.244, 11.514], [5.286, 7.939, 12.159], [7.91, 7.113, 8.151], [4.909, 0.551, 9.039], [2.686, 8.794, 12.663], [7.689, 4.542, 8.722], [4.634, 1.902, 9.926], [3.37, 6.848, 8.284], [9.826, 8.81, 17.383], [9.144, 6.729, 10.319], [10.014, 10.071, 11.742], [0.981, 6.563, 24.179], [0.972, 2.561, 22.611], [0.981, 5.086, 22.796], [4.479, 1.309, 24.192], [9.777, 1.222, 20.606], [2.749, 10.229, 19.291], [2.73, 5.412, 24.612], [1.066, 2.408, 20.464], [3.472, 3.217, 14.296], [9.716, 3.724, 20.872], [6.228, 3.972, 23.085], [6.231, 0.161, 24.618], [0.977, 1.306, 24.191], [7.977, 10.34, 22.797], [6.182, 1.194, 20.74], [2.774, 3.664, 20.978], [2.724, 1.152, 20.786], [7.545, 1.489, 15.36], [6.275, 4.918, 19.402], [4.407, 2.342, 20.497], [7.979, 6.562, 24.182], [4.475, 7.81, 22.604], [0.979, 10.341, 22.79], [9.674, 4.784, 19.055], [2.728, 2.603, 24.566], [7.974, 2.562, 22.606], [7.575, 8.708, 18.796], [9.805, 10.33, 19.028], [6.231, 7.852, 24.559], [7.978, 1.311, 24.19], [4.48, 10.337, 22.803], [2.729, 3.97, 23.09], [9.744, 1.013, 17.205], [3.117, 6.065, 11.999], [2.811, 8.921, 20.948], [5.948, 7.324, 16.879], [6.228, 9.224, 23.087], [9.728, 9.227, 23.076], [6.126, 10.259, 19.281], [2.961, 4.972, 18.569], [9.407, 5.005, 14.282], [4.479, 6.557, 24.187], [2.722, 7.855, 24.557], [9.721, 2.606, 24.568], [7.974, 7.812, 22.597], [0.971, 7.507, 20.594], [2.561, 6.407, 20.194], [9.73, 5.417, 24.61], [4.478, 5.086, 22.796], [9.642, 3.969, 16.903], [9.729, 7.857, 24.547], [4.464, 7.477, 20.456], [4.475, 2.558, 22.606], [2.727, 9.223, 23.082], [1.102, 3.879, 19.017], [8.602, 6.42, 16.22], [7.944, 6.072, 18.906], [6.166, 8.967, 20.9], [7.991, 7.515, 20.434], [9.73, 0.162, 24.607], [6.229, 5.411, 24.61], [9.622, 8.956, 20.791], [4.418, 0.859, 18.956], [7.99, 2.215, 20.491], [2.724, 0.16, 24.61], [6.275, 6.417, 20.831], [7.978, 5.089, 22.794], [0.981, 7.811, 22.593], [6.226, 2.603, 24.561], [9.727, 3.974, 23.091], [6.232, 3.702, 20.988], [9.847, 6.368, 20.448], [3.143, 0.963, 12.748], [5.622, 9.957, 16.694], [2.504, 9.474, 17.057], [3.701, 5.886, 14.479], [3.832, 7.401, 13.216], [4.689, 6.099, 18.965], [3.112, 4.425, 16.678], [4.266, 8.393, 14.864], [7.909, 0.704, 19.0], [0.463, 6.176, 17.813], [7.893, 8.066, 16.926], [10.218, 5.656, 15.821], [4.798, 1.013, 14.745], [1.104, 8.763, 19.061], [0.06, 3.738, 13.306], [4.462, 8.809, 18.864], [2.935, 7.033, 17.319], [10.37, 2.236, 14.682], [6.432, 0.015, 14.891], [4.42, 8.335, 16.772], [1.086, 0.851, 18.965], [7.925, 3.549, 18.965], [9.197, 2.255, 16.071], [0.502, 5.868, 11.933], [7.669, 9.146, 15.29], [4.546, 3.664, 18.954], [1.204, 8.041, 17.142]]}, "structure_after_r2SCAN": {"cell_angstrom": [10.5, 10.5, 30.0], "elements": "O Si O O O Si Si Si Si O O Si O O Si O O Si O O O Si O O O O O Si Si Si O O O O O Si O Si O Si O O O Si Si O O O Si Si O O Si O Si O O O O O O Si O O Si O O O O O O Si Hf O O Hf O Hf O Hf O O Hf O Hf O O O O O Hf Hf Hf O O Hf O O O Hf O Hf O Hf O O O O Hf Hf Hf Hf O Hf O O O Hf O O O O O Hf O Hf O O O O Hf O O O O Hf O O O O O Hf O O O O O O Ta O O O O O Sn Ta O O Sn O O O Ta Ta O O Ta O O O Ta", "tags": "000101101000011110101101111000110100010111000001100111101000011001010111222211211122221111112221221122221111221112222112212122111112211121222211111111111111111111111111111", "positions_angstrom": [[9.705, 2.914, 5.464], [5.353, 4.503, 6.875], [2.316, 9.972, 5.989], [5.919, 4.05, 10.882], [0.91, 6.389, 7.804], [3.154, 4.53, 14.924], [4.232, 1.824, 13.563], [0.956, 6.766, 6.205], [10.521, 7.119, 11.074], [6.154, 0.969, 8.07], [7.594, 1.298, 5.902], [10.492, 2.656, 8.614], [0.578, 3.699, 7.519], [7.489, 8.675, 10.572], [5.762, 2.454, 10.988], [1.308, 7.348, 10.08], [2.338, 10.255, 10.435], [9.18, 1.547, 6.24], [5.331, 9.984, 10.242], [6.654, 5.392, 6.495], [8.871, 3.195, 12.343], [2.359, 10.205, 12.078], [1.204, 1.643, 8.992], [0.864, 0.018, 12.599], [1.551, 4.718, 14.558], [5.393, 2.233, 12.518], [7.233, 1.884, 10.605], [7.882, 5.614, 7.501], [3.874, 9.891, 6.525], [2.011, 6.292, 8.99], [10.087, 8.392, 11.992], [6.454, 6.375, 10.081], [5.508, 2.968, 6.358], [1.062, 7.374, 15.086], [10.183, 0.298, 5.891], [0.75, 9.684, 6.454], [4.953, 0.424, 5.822], [7.769, 7.281, 9.785], [9.308, 1.839, 7.839], [2.007, 5.03, 11.402], [10.264, 10.22, 10.18], [1.745, 3.55, 11.981], [0.666, 5.363, 5.382], [6.073, 1.426, 6.504], [3.725, 6.947, 6.688], [9.153, 5.271, 6.656], [5.13, 4.514, 8.496], [2.11, 4.894, 9.773], [8.731, 2.1, 11.19], [10.303, 4.247, 6.197], [4.221, 5.457, 6.23], [9.755, 2.79, 10.07], [1.117, 0.077, 9.39], [6.485, 10.1, 12.777], [6.294, 4.855, 9.571], [3.804, 10.355, 8.089], [8.954, 0.654, 12.0], [2.442, 7.147, 5.752], [4.506, 8.368, 6.45], [0.769, 9.697, 8.087], [0.193, 8.203, 5.988], [6.189, 9.243, 11.417], [5.39, 7.911, 12.008], [7.91, 7.113, 8.151], [4.909, 0.551, 9.039], [2.758, 8.691, 12.552], [7.689, 4.542, 8.722], [4.641, 1.891, 9.932], [3.37, 6.848, 8.284], [10.174, 8.954, 16.952], [9.168, 6.668, 10.325], [10.076, 10.02, 11.762], [1.343, 6.577, 23.777], [1.335, 2.575, 22.208], [1.343, 5.1, 22.393], [4.841, 1.323, 23.789], [10.146, 1.233, 20.227], [3.097, 10.251, 18.902], [3.093, 5.427, 24.209], [1.392, 2.392, 20.067], [3.58, 3.15, 14.18], [10.034, 3.723, 20.502], [6.59, 3.987, 22.683], [6.593, 0.175, 24.215], [1.339, 1.32, 23.788], [8.339, 10.354, 22.394], [6.542, 1.173, 20.362], [3.191, 3.725, 20.467], [3.077, 1.186, 20.402], [7.744, 1.628, 15.148], [6.638, 4.92, 19.011], [4.811, 2.298, 20.103], [8.342, 6.576, 23.779], [4.838, 7.824, 22.201], [1.341, 10.355, 22.387], [9.999, 4.801, 18.709], [3.09, 2.617, 24.163], [8.336, 2.577, 22.203], [7.931, 8.683, 18.409], [10.174, 10.358, 18.643], [6.594, 7.866, 24.156], [8.34, 1.325, 23.787], [4.842, 10.352, 22.4], [3.091, 3.985, 22.687], [10.01, 1.182, 16.939], [3.207, 5.981, 11.874], [3.159, 8.938, 20.556], [6.317, 7.318, 16.508], [6.591, 9.238, 22.684], [10.09, 9.241, 22.673], [6.486, 10.24, 18.878], [3.332, 4.824, 18.457], [9.538, 4.879, 14.19], [4.842, 6.571, 23.784], [3.085, 7.869, 24.154], [10.084, 2.621, 24.165], [8.337, 7.826, 22.194], [1.307, 7.541, 20.199], [2.898, 6.42, 19.852], [10.092, 5.432, 24.207], [4.84, 5.1, 22.394], [9.979, 4.082, 16.654], [10.092, 7.872, 24.144], [4.818, 7.471, 20.092], [4.838, 2.573, 22.204], [3.09, 9.238, 22.679], [1.395, 3.897, 18.681], [8.927, 6.58, 15.803], [8.3, 6.062, 18.548], [6.525, 8.955, 20.506], [8.347, 7.512, 20.052], [10.092, 0.177, 24.205], [6.591, 5.425, 24.207], [9.979, 8.969, 20.404], [4.776, 0.844, 18.581], [8.338, 2.209, 20.107], [3.086, 0.175, 24.208], [6.63, 6.413, 20.447], [8.341, 5.104, 22.392], [1.343, 7.826, 22.19], [6.588, 2.618, 24.158], [10.089, 3.989, 22.688], [6.611, 3.697, 20.596], [10.202, 6.387, 20.099], [3.266, 0.837, 12.729], [6.053, 9.936, 16.484], [2.86, 9.55, 16.718], [3.963, 5.825, 14.33], [3.969, 7.339, 13.07], [5.011, 6.072, 18.616], [3.284, 4.407, 16.516], [4.513, 8.4, 14.615], [8.265, 0.673, 18.661], [0.701, 6.301, 17.443], [8.21, 8.199, 16.503], [10.544, 5.742, 15.547], [4.945, 0.969, 14.719], [1.435, 8.81, 18.678], [0.125, 3.706, 13.088], [4.802, 8.791, 18.515], [3.242, 7.107, 16.96], [10.606, 2.209, 14.448], [6.672, 0.122, 14.705], [4.741, 8.257, 16.5], [1.451, 0.888, 18.567], [8.266, 3.517, 18.562], [9.42, 2.399, 15.811], [0.566, 5.776, 11.878], [8.015, 9.289, 14.895], [4.992, 3.598, 18.557], [1.536, 8.145, 16.749]]}, "run_times": ["melt and quench of 2 cells with the learned potential PET-MAD, 64 runs (171 atoms): 2,475 to 5,397 s each on 4 vCPUs (AMD EPYC, Intel Xeon).", "r²SCAN relaxation, 128 runs (171 atoms): 139 to 2,448 s each on 16 vCPUs (AMD EPYC, Intel Xeon).", "HSE06 single point, 4 runs (171 atoms): 484 to 1,053 s each on 16 vCPUs (AMD EPYC, Intel Xeon)."]}